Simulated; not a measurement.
{"formula": "BaSn2I6", "space_group": "R-3m", "property": "band gap", "method": {"name": "HSE06, without phonons or spin–orbit coupling, but for the values that name the coupling", "program": "dft", "known_error": "In our tests on 31 oxides and halides of Zn, Cd, Ga, In, Ge, Sn or Sb, HSE06's gap was nearly always narrower than the measured one, by 0.55 eV on average."}, "notes": ["HSE06's band edges were sought on its k-mesh, at points where the ground state's bands lie at or near their edges, and where its own levels pointed to a narrower gap. So a place that symmetry doesn't fix is usually taken from those bands, and is only rough.", "The change that spin–orbit coupling makes to the gap is from HSE06 made self-consistent with it.", "If this is a halide perovskite, its gap with the coupling is far too narrow: in our tests by 0.5 eV with germanium, and in static cubic cells by 1.1 to 2.1 with tin and 1.5 with lead.", "Coordinates of k are in the reciprocal axes of the conventional cell."], "values": {"band_gap_eV": 2.34, "gap_type": "indirect", "valence_top_at": "near k = (0.33, 0.33, 0)", "conduction_bottom_at": "Γ", "least_direct_gap_eV": 2.56, "least_direct_gap_at": "Γ", "band_gap_with_spin_orbit_eV": 2.21, "least_direct_gap_with_spin_orbit_eV": 2.35}, "structure": {"cell": {"a": 4.667, "c": 62.934}, "sites": [["Ba", "3a", 0, 0, 0], ["Sn", "6c", 0, 0, 0.4464], ["I", "6c", 0, 0, 0.0852], ["I", "6c", 0, 0, 0.1924], ["I", "6c", 0, 0, 0.3007]], "relaxed_in": "r²SCAN+rVV10", "starting_structure": "a calculated one, made by putting other elements into a structure from the Materials Project or the Crystallography Open Database and relaxing it with the learned potential PET-OMat"}, "ground_state": {"method": "r²SCAN+rVV10", "program": "dft", "energy_above_hull_meV_per_atom": 62, "band_gap_eV": 1.94, "band_gap_with_spin_orbit_eV": 1.82, "magnetic_order": "none"}, "run_times": {"this_property": ["HSE06 single point with band energies, 2 runs (9 atoms): 20 s (16 k-points, bands at 1 k-point) and 31 s (25 k-points, bands at 4 k-points) on 16 vCPUs (Intel Xeon).", "HSE06+SOC single point with band energies (9 atoms, 16 k-points, bands at 1 k-point): 70 s on 32 vCPUs (Intel Xeon).", "Together these used 51 vCPU-minutes."]}}